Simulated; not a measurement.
{"material": "amorphous SiO₂/largely crystalline HfO₂ with an oxide layer of Hg", "family": "dipole layers between amorphous silica and largely crystalline hafnia", "design": {"dopant": "Hg", "codopant": null, "share": 50}, "added_cations_1e14_per_cm2": {"Hg": 7.26}, "method": "Learned potentials made this structure. NEP89 quenched the two films, and PET-MAD relaxed them, and then, with every mass set to 25 u, melted the middle of the stack at 5000 K, held it at 3200 K for 4.5 ps, cooled it to 1400 K in 9 ps and then to 100 K, and relaxed it. r²SCAN at 500 eV (PAW, Γ point, dipole correction) then relaxed it for up to 12 steps, towards 0.12 eV/Å. Atoms tagged 0 stayed where the potentials put them, and those tagged 2 moved as one body. The undoped stacks' and crystalline oxides' values were calculated beforehand in the DFT code, with the same PAW files. A threshold shift is the vacuum step of a blank, which is the same stack with a layer of HfO₂, less this stack's.", "check_against_measurements": "This method missed its check: for six elements, differences between mean shifts were 0.32 V off, where 0.25 was allowed and predicting no change gives 0.44. That supports a large change's direction, and not its size. The other quantities are unchecked. No measured shift was compared for Hg.", "limits": "There is no silicon channel, gate metal or fixed charge, and the layer was put at the interface by hand. The potentials have no explicit long-range electrostatics. PET-MAD's energies favour large dipoles more than r²SCAN's do, so it probably exaggerates differences between layers. The slab's free faces can set its gap. The melt's height is fixed by an assumed volume for each oxide, which the added thickness mostly repeats.", "note": "This is one small glass. Its step scatters from glass to glass by 0.6 to 1.2 V, depending on the layer, so only the mean of many is a prediction. A state's shares are as the DFT code divides it among the atoms, and another division would give other shares.", "zero_of_the_shifts": "The blank only adds HfO₂ to HfO₂, which should shift nothing, yet its vacuum step lies 0.26 ± 0.05 V from that of the stack with no layer, for an unknown cause. So the zero of these shifts is unsure by about that much, and those from the blank were mostly more negative than the measured ones.", "left_out_of_the_mean_because": "the gap was under 0.2 eV", "r2SCAN": {"vacuum_step_hafnia_less_silica_eV": -1.084, "slab_gap_eV": 0.029, "highest_filled_state_shares": {"O": 0.92, "Si": 0.0, "Hf": 0.03, "Hg": 0.05}, "lowest_empty_state_shares": {"O": 0.92, "Si": 0.0, "Hf": 0.03, "Hg": 0.05}, "threshold_shift_V": -0.771, "largest_force_left_eV_per_angstrom": 0.129, "dopants": {"Hg": {"effective_coordination_number": 1.85, "oxygen_bond_angstrom": 2.037, "share_of_its_oxygens_on_Si": 0.33, "share_of_its_oxygens_on_Hf": 0.5}}, "Si_O_Si_bridges": 45, "oxygens_on_one_Si": 6, "O_O_bonds": 0}, "structure_from_the_learned_potentials": {"cell_angstrom": [10.5, 10.5, 29.0], "elements": "O O O O O O O O O O Si O O Si O Si O Si Si Si O O Si O Si Si O O O O O O O O O Si Si Si Si O O O O Si Si Si Si O O O O O O Si O Si Si Si O Si Si O O O Si O O O O O O O Hf O O Hf O O O Hf Hf O Hf O Hf Hf Hf Hf O Hf O O Hf O O O Hf Hf Hf O O O O O O O O O O O O Hf Hf O Hf Hf O O O Hf O O Hf O O O O O Hf O O O O O O Hf O O Hf O O O O Hf O Hg Hg O O O Hg Hg O O O O Hg Hg Hg Hg", "tags": "0000001010011001100101110011100000010111111100110101001010111010101111111112112222111122112121221122222111122212112212111111212121221221221122221111111111111111", "positions_angstrom": [[5.554, 1.892, 6.179], [6.562, 4.452, 5.671], [10.26, 9.547, 7.616], [0.335, 1.472, 8.735], [4.855, 10.169, 7.544], [3.696, 0.195, 5.203], [8.796, 5.053, 11.619], [0.95, 10.071, 5.29], [3.219, 6.959, 17.822], [6.982, 8.707, 7.644], [5.445, 3.518, 6.473], [4.183, 1.034, 11.558], [6.614, 1.15, 10.864], [2.313, 3.588, 6.107], [0.058, 5.784, 7.882], [3.632, 6.992, 9.643], [2.5, 9.255, 12.156], [0.138, 5.9, 6.268], [1.889, 1.726, 8.339], [3.947, 8.557, 12.389], [4.656, 7.613, 8.449], [2.036, 7.14, 9.184], [1.772, 5.257, 14.134], [7.655, 3.59, 9.731], [2.177, 0.62, 5.663], [10.296, 10.442, 8.945], [3.932, 7.888, 13.818], [1.466, 0.99, 11.777], [8.855, 2.313, 11.5], [8.821, 9.131, 5.586], [3.919, 3.954, 6.015], [5.776, 3.847, 8.063], [0.394, 7.495, 5.918], [2.238, 0.575, 7.271], [6.264, 9.827, 5.403], [5.438, 0.095, 11.156], [7.304, 8.705, 6.031], [2.795, 1.708, 11.157], [0.675, 6.188, 9.327], [0.254, 5.83, 14.122], [8.85, 0.218, 9.658], [7.028, 5.999, 9.992], [4.048, 7.691, 11.026], [2.53, 4.79, 11.137], [7.601, 5.665, 6.113], [6.919, 4.729, 8.867], [8.208, 0.917, 10.99], [5.292, 9.517, 12.374], [7.612, 5.646, 7.736], [3.694, 5.411, 10.131], [9.173, 5.46, 5.667], [10.451, 9.153, 12.441], [2.057, 3.175, 7.654], [10.387, 9.056, 6.074], [0.77, 9.697, 10.028], [5.102, 0.3, 6.059], [8.831, 8.906, 12.522], [5.566, 8.991, 8.409], [1.158, 4.943, 10.259], [1.139, 9.882, 11.609], [7.949, 3.675, 11.364], [7.103, 7.134, 5.576], [2.392, 5.463, 12.608], [1.957, 2.213, 5.241], [8.446, 6.4, 10.762], [1.336, 4.87, 5.757], [5.577, 9.618, 9.87], [8.177, 7.761, 11.58], [2.821, 3.258, 11.512], [9.834, 6.817, 9.989], [2.867, 1.554, 9.558], [8.24, 10.353, 12.19], [3.094, 3.014, 19.439], [8.409, 9.766, 19.967], [10.236, 6.898, 18.176], [1.373, 7.234, 22.265], [3.041, 4.271, 17.836], [8.398, 4.426, 19.939], [8.373, 5.869, 23.74], [10.123, 4.57, 23.369], [4.875, 1.985, 22.268], [4.875, 5.866, 23.737], [8.434, 8.21, 18.579], [8.268, 1.783, 20.163], [1.342, 8.329, 18.35], [5.069, 8.222, 18.45], [6.621, 9.818, 23.367], [6.626, 4.573, 23.368], [6.697, 4.138, 18.039], [6.687, 0.338, 19.652], [6.622, 8.346, 21.975], [1.471, 7.064, 20.066], [1.372, 1.984, 22.269], [2.692, 6.047, 15.214], [1.372, 8.674, 23.79], [8.371, 0.616, 23.744], [3.235, 7.873, 15.722], [10.155, 0.451, 19.613], [10.121, 9.82, 23.368], [3.124, 3.095, 21.983], [10.123, 3.096, 21.981], [8.37, 8.675, 23.787], [4.876, 3.426, 23.794], [1.397, 9.755, 19.855], [1.778, 3.699, 14.661], [4.796, 7.008, 20.091], [10.14, 9.432, 18.238], [4.87, 0.616, 23.74], [10.123, 8.345, 21.978], [3.123, 8.347, 21.978], [6.719, 6.883, 18.34], [8.372, 7.234, 22.262], [3.103, 5.853, 19.496], [8.394, 8.541, 14.009], [4.872, 7.234, 22.263], [3.124, 4.57, 23.37], [1.519, 1.785, 20.171], [1.374, 5.865, 23.738], [8.659, 8.363, 16.48], [6.525, 5.344, 19.596], [9.867, 4.209, 17.921], [4.602, 4.476, 19.871], [10.183, 5.481, 19.61], [3.268, 9.308, 18.134], [8.374, 3.427, 23.794], [9.738, 1.565, 18.059], [10.12, 5.817, 21.782], [3.88, 10.406, 15.446], [8.373, 1.983, 22.269], [4.682, 1.766, 20.187], [1.372, 3.423, 23.797], [3.116, 0.568, 21.783], [6.725, 9.389, 18.153], [3.123, 5.819, 21.783], [10.119, 0.567, 21.784], [3.195, 0.158, 19.663], [4.873, 8.674, 23.791], [6.62, 0.568, 21.783], [8.287, 2.968, 18.474], [4.996, 9.695, 19.942], [1.37, 0.615, 23.742], [6.625, 5.818, 21.78], [6.626, 3.096, 21.98], [3.122, 9.821, 23.368], [6.62, 3.673, 12.246], [5.183, 0.851, 16.724], [2.047, 0.74, 15.387], [0.13, 1.3, 15.235], [5.157, 8.012, 16.341], [6.728, 1.498, 17.958], [9.91, 7.05, 15.466], [0.628, 3.736, 16.385], [1.445, 8.515, 16.268], [3.144, 1.5, 18.138], [1.556, 4.505, 19.823], [8.557, 6.958, 20.173], [6.674, 8.327, 15.064], [4.373, 4.142, 16.252], [9.59, 10.208, 15.931], [5.727, 3.876, 14.082]]}, "structure_after_r2SCAN": {"cell_angstrom": [10.5, 10.5, 29.0], "elements": "O O O O O O O O O O Si O O Si O Si O Si Si Si O O Si O Si Si O O O O O O O O O Si Si Si Si O O O O Si Si Si Si O O O O O O Si O Si Si Si O Si Si O O O Si O O O O O O O Hf O O Hf O O O Hf Hf O Hf O Hf Hf Hf Hf O Hf O O Hf O O O Hf Hf Hf O O O O O O O O O O O O Hf Hf O Hf Hf O O O Hf O O Hf O O O O O Hf O O O O O O Hf O O Hf O O O O Hf O Hg Hg O O O Hg Hg O O O O Hg Hg Hg Hg", "tags": "0000001010011001100101110011100000010111111100110101001010111010101111111112112222111122112121221122222111122212112212111111212121221221221122221111111111111111", "positions_angstrom": [[5.554, 1.892, 6.179], [6.562, 4.452, 5.671], [10.26, 9.547, 7.616], [0.335, 1.472, 8.735], [4.855, 10.169, 7.544], [3.696, 0.195, 5.203], [8.9, 5.005, 11.567], [0.95, 10.071, 5.29], [3.884, 6.568, 17.906], [6.982, 8.707, 7.644], [5.445, 3.518, 6.473], [4.262, 0.999, 11.567], [6.754, 0.997, 11.102], [2.313, 3.588, 6.107], [0.058, 5.784, 7.882], [3.684, 6.916, 9.627], [2.702, 9.131, 11.91], [0.138, 5.9, 6.268], [1.889, 1.726, 8.339], [4.08, 8.404, 12.332], [4.656, 7.613, 8.449], [2.073, 7.133, 9.235], [2.264, 4.803, 14.111], [7.744, 3.576, 9.64], [2.177, 0.62, 5.663], [10.296, 10.442, 8.945], [3.969, 7.825, 13.81], [1.559, 0.846, 11.8], [8.978, 2.276, 11.439], [8.821, 9.131, 5.586], [3.919, 3.954, 6.015], [5.776, 3.847, 8.063], [0.394, 7.495, 5.918], [2.238, 0.575, 7.271], [6.264, 9.827, 5.403], [5.494, 0.021, 11.204], [7.304, 8.705, 6.031], [2.846, 1.602, 11.134], [0.694, 6.195, 9.327], [0.689, 5.142, 14.387], [8.855, 0.162, 9.668], [7.061, 5.973, 10.024], [4.249, 7.44, 11.051], [2.588, 4.703, 11.059], [7.601, 5.665, 6.113], [6.919, 4.729, 8.867], [8.35, 0.83, 11.066], [5.38, 9.402, 12.376], [7.612, 5.646, 7.736], [3.708, 5.298, 9.996], [9.173, 5.46, 5.667], [10.719, 8.875, 12.383], [2.057, 3.175, 7.654], [10.387, 9.056, 6.074], [0.796, 9.67, 9.979], [5.102, 0.3, 6.059], [9.098, 8.795, 12.551], [5.566, 8.991, 8.409], [1.168, 4.961, 10.29], [1.287, 9.748, 11.524], [8.074, 3.626, 11.256], [7.103, 7.134, 5.576], [2.629, 5.299, 12.583], [1.957, 2.213, 5.241], [8.493, 6.374, 10.771], [1.336, 4.87, 5.757], [5.595, 9.621, 9.87], [8.263, 7.684, 11.707], [2.79, 3.16, 11.41], [9.852, 6.843, 9.98], [2.88, 1.446, 9.536], [8.637, 10.303, 12.266], [3.911, 2.61, 19.538], [9.159, 9.346, 20.006], [10.965, 6.522, 18.288], [2.177, 6.823, 22.335], [3.87, 3.918, 17.998], [9.232, 4.018, 20.018], [9.176, 5.457, 23.811], [10.927, 4.158, 23.44], [5.679, 1.574, 22.338], [5.679, 5.454, 23.807], [9.189, 7.823, 18.608], [9.112, 1.357, 20.224], [2.099, 7.934, 18.427], [5.789, 7.851, 18.442], [7.425, 9.406, 23.437], [7.43, 4.161, 23.438], [7.557, 3.84, 18.101], [7.449, -0.063, 19.744], [7.425, 7.934, 22.045], [2.233, 6.638, 20.136], [2.176, 1.572, 22.34], [3.26, 5.568, 15.153], [2.176, 8.263, 23.86], [9.175, 0.205, 23.815], [3.783, 7.35, 15.711], [10.934, 0.044, 19.702], [10.925, 9.408, 23.438], [3.928, 2.684, 22.054], [10.927, 2.684, 22.052], [9.174, 8.264, 23.857], [5.68, 3.014, 23.865], [2.17, 9.339, 19.943], [2.428, 3.227, 14.557], [5.617, 6.607, 20.108], [10.898, 9.076, 18.296], [5.673, 0.205, 23.81], [10.927, 7.934, 22.048], [3.927, 7.935, 22.048], [7.47, 6.524, 18.301], [9.176, 6.822, 22.333], [3.898, 5.456, 19.587], [8.851, 8.488, 14.1], [5.676, 6.822, 22.334], [3.928, 4.158, 23.44], [2.318, 1.37, 20.221], [2.178, 5.453, 23.808], [9.396, 7.985, 16.506], [7.38, 5.063, 19.696], [10.729, 3.811, 17.976], [5.462, 4.088, 19.964], [11.012, 5.086, 19.713], [4.01, 8.946, 18.173], [9.178, 3.015, 23.865], [10.606, 1.225, 18.116], [10.924, 5.405, 21.853], [4.878, 10.358, 15.426], [9.177, 1.571, 22.34], [5.508, 1.343, 20.248], [2.176, 3.012, 23.868], [3.919, 0.156, 21.854], [7.45, 9.046, 18.147], [3.927, 5.407, 21.854], [10.922, 0.156, 21.855], [3.975, -0.258, 19.735], [5.676, 8.262, 23.861], [7.424, 0.156, 21.854], [9.113, 2.594, 18.577], [5.77, 9.267, 19.985], [2.174, 0.204, 23.812], [7.428, 5.406, 21.85], [7.43, 2.685, 22.051], [3.925, 9.409, 23.438], [6.719, 3.626, 12.1], [6.09, 0.678, 16.787], [2.971, 0.418, 15.424], [1.023, 0.861, 15.342], [5.72, 7.585, 16.317], [7.563, 1.2, 18.108], [10.424, 6.572, 15.503], [1.354, 3.225, 16.358], [2.117, 8.12, 16.348], [3.978, 1.126, 18.227], [2.35, 4.09, 19.942], [9.21, 6.521, 20.205], [7.214, 8.107, 15.136], [5.098, 3.776, 16.333], [10.443, 9.737, 15.908], [6.155, 3.622, 14.03]]}, "run_times": ["melt and quench of 2 cells with the learned potential PET-MAD, 64 runs (160 atoms): 2,447 to 7,797 s each on 4 vCPUs (AMD EPYC, Intel Xeon).", "r²SCAN relaxation, 121 runs (160 atoms): 114 to 1,939 s each on 16 vCPUs (AMD EPYC, Intel Xeon).", "HSE06 single point, 3 runs (160 atoms): 553 to 1,151 s each on 16 vCPUs (AMD EPYC, Intel Xeon)."]}